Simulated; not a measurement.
{"formula": "IrSbBr6", "space_group": "C2", "property": "electric field gradients and quadrupole couplings", "method": {"name": "r²SCAN+rVV10", "program": "dft", "known_error": "These runs use's own PAW data, which differ from the ground state's."}, "notes": ["The gradients are for atoms at rest. Vzz is the tensor's principal value of largest size. A coupling is the size of eQVzz/h, for the isotope's tabulated quadrupole moment Q (Stone, IAEA, INDC(NDS)-0833, 2021). A site's number counts its element's sites in the structure's order.", "Spin–orbit coupling is left out, which can move the gradients at and beside Ir and Sb. In our tests it moved some heavy elements' by next to nothing, and Bi's in Bi₂Se₃ by over half.", "The remaining notes are on the crystal's structure and ground state.", "In our tests on compounds of Rh, Ir, Pd, Pt or Au with oxygen or a halogen, the gap in r²SCAN+rVV10 was typically 30 to 50% narrower than HSE06's, which may itself be too wide."], "values": {"sites": {"Ir": {"Vzz_1e21_V_per_m2": 1.76, "asymmetry": 0.75, "Vzz_axis": "at 72° to its shortest bond (to Br)", "isotope": "191Ir", "quadrupole_coupling_size_MHz": 34.7, "highest_NQR_line_MHz": 18.9}, "Sb": {"Vzz_1e21_V_per_m2": 5.57, "asymmetry": 0.1, "isotope": "121Sb", "quadrupole_coupling_size_MHz": 73.2, "highest_NQR_line_MHz": 21.9}, "Br1": {"Vzz_1e21_V_per_m2": -36.7, "asymmetry": 0.64, "isotope": "79Br", "quadrupole_coupling_size_MHz": 274, "highest_NQR_line_MHz": 146}, "Br2": {"Vzz_1e21_V_per_m2": -35.1, "asymmetry": 0.77, "isotope": "79Br", "quadrupole_coupling_size_MHz": 262, "highest_NQR_line_MHz": 143}, "Br3": {"Vzz_1e21_V_per_m2": -35.7, "asymmetry": 0.7, "isotope": "79Br", "quadrupole_coupling_size_MHz": 267, "highest_NQR_line_MHz": 144}}}, "structure": {"cell": {"a": 6.722, "b": 11.672, "c": 6.533, "beta": 109.68}, "sites": [["Ir", "2a", 0, 0, 0], ["Sb", "2a", 0, 0.3326, 0], ["Br", "4c", 0.225, 1.0021, 0.7638], ["Br", "4c", 0.2303, 0.1475, 0.2476], ["Br", "4c", 0.2256, 0.85, 0.2438]], "relaxed_in": "r²SCAN+rVV10", "starting_structure": "a calculated one from the Open Quantum Materials Database"}, "ground_state": {"method": "r²SCAN+rVV10", "program": "dft", "energy_above_hull_meV_per_atom": 41, "magnetic_order": "none"}, "notes_on_the_results": {"notes": ["By Löwdin's projections in the DFT code, Ir's d orbitals hold 7.80 electrons, and dxy + dx²−y² − (dxz + dyz)/2 − dz² is +0.04, with z along the axis of Vzz. These counts move charge from anions to cations, so they compare only between sites with like neighbours, and to about 0.03 electron. A positive imbalance makes Vzz more positive, but uneven p orbitals, which aren't counted, often outweigh it.", "The gradient at Ir is less sure than the known error says."]}, "run_times": {"this_property": ["r²SCAN+rVV10 single point with electric field gradients (8 atoms, 180 k-points): 15 s on 4 vCPUs (Intel Xeon).", "r²SCAN+rVV10 single point (8 atoms, 180 k-points): 63 s on 4 vCPUs (Intel Xeon).", "Together these used 5.2 vCPU-minutes."]}}